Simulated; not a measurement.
{"formula": "Nb14RuPt", "space_group": "Cmmm", "property": "optical response and colour of a metal", "method": {"name": "r²SCAN", "program": "dft", "known_error": "In our tests on 21 metals, its reflectance near 633 nm missed the measured one by 4 percentage points in the median, but by 19 to 28 in copper, TiN and AuAl₂, and in an earlier test by 38 in VN."}, "notes": ["The spectrum is that of independent particles, without local fields or spin–orbit coupling. The free electrons' damping isn't calculated, but taken as 0.1 eV. The transitions between bands are smeared by 0.1 eV, and their lifetimes, which would smooth peaks and dips, are left out.", "A reflectance is a flat surface's at normal incidence, and the colour is that of its mirror reflection in daylight. They and ε are means over polarisations. The film is free-standing and has that mean ε, and the sunlight is AM1.5G. The sphere is far smaller than the wavelength, and a value for a range is a mean over photon energy.", "The lowest plasmon is taken as the first energy at which ε₁ rises through zero with an ε₂ under 2, or under 5 if that zero is sharp. The strongest peak of energy loss can lie far higher. Over 8 eV ε₁ often grazes zero, so the plasmon can be many eV wide, and another zero could have counted. Its energy hasn't been tested against measurement."], "values": {"unscreened_plasma_energy_of_free_electrons_eV": 5.38, "least_unscreened_plasma_energy_over_polarisations_eV": 4.74, "polarisation_of_plasmon_and_onset": "along a", "lowest_plasmon_eV": 11.2, "interband_onset_eV": null, "reflectance_percent": {"450 nm": 58, "550 nm": 64, "633 nm": 67, "650 nm": 67}, "permittivity_at_633_nm": {"ε1": -12, "ε2": 28}, "interband_ε2": {"0.5 eV": 127, "0.75 eV": 78, "1 eV": 54, "1.25 eV": 42, "1.5 eV": 37, "2 eV": 27, "3 eV": 18, "5 eV": 17}, "plasmonic_quality_−ε1/ε2_at_633_nm": 0.42, "colour_CIELAB": {"L*": 84, "a*": 0, "b*": 5, "C*": 5}, "sunlight_absorbed_by_an_opaque_piece_percent": 30, "daylight_through_a_10_nm_film_percent": 17, "width_of_hyperbolic_range_eV": 0.0, "absorption_of_a_small_sphere_in_water_um2_per_um3": {"400 to 700 nm": 12, "700 to 1350 nm": 3.1}, "mean_interband_ε2_from_800_to_2500_nm": 62}, "structure": {"cell": {"a": 6.565, "b": 9.311, "c": 9.139}, "sites": [["Nb", "2a", 0, 0, 0], ["Nb", "2b", 0.5, 0, 0], ["Nb", "4e", 0.25, 0.25, 0], ["Nb", "4f", 0.25, 0.25, 0.5], ["Nb", "8n", 0, 0.2484, 0.2551], ["Nb", "8o", 0.2562, 0, 0.2564], ["Ru", "2c", 0.5, 0, 0.5], ["Pt", "2d", 0, 0, 0.5]], "relaxed_in": "r²SCAN", "starting_structure": "a calculated one from the Alexandria database"}, "ground_state": {"method": "r²SCAN", "program": "dft", "energy_above_hull_meV_per_atom": 32, "magnetic_order": "none"}, "notes_on_the_results": {"notes": ["The free electrons' plasma energy is 5.38 eV (6.1 along a, 5.2 along b and 4.7 along c). The plasmon is given for light polarised along a, where the crystal conducts best. With the transitions between bands, the lowest plasmon lies at 11.20 eV, where that polarisation's ε₁ rises through zero and ε₂, with the free electrons' part, is 1.4.", "Up to 8 eV, the mean ε₂ of the transitions between bands has a local peak of 19 at 4.6 eV. For light polarised along a, the ε₂ of the transitions between bands is already over 1 at 0.3 eV, the lowest energy that is looked at, so no onset is given. A clear window, in which it stays under 1 just above the plasmon, is looked for only where the plasmon lies under 5 eV.", "At 633 nm, depending on the polarisation, it reflects 70% along a, 63% along b and 68% along c, a contrast of 7 points.", "The absorption of a small sphere of it in water has no strong, clear peak between 0.5 and 5 eV, but rises to 29 μm² per μm³ by 5 eV. The sphere's plasmon needs ε₁ near −3.5 and a small ε₂.", "From 3.85 eV to 4.36 eV, ε₁ is negative for one polarisation and positive for another. But to count as hyperbolic it has to be larger in size than ε₂ in both, and no such range is 0.05 eV wide. Within that stretch it comes nearest at 4.04 eV, where ε is −1.3 + 15i along a, 1.2 + 17i along b and −0.69 + 16i along c."]}, "run_times": {"this_property": ["r²SCAN single point with independent-particle optics (16 atoms, 240 k-points, 120-point k-mesh for the optics, 274 bands, k·p interpolation between the k-points): 49 s on 16 vCPUs (AMD EPYC)."]}}